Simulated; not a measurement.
{"conductor": "NiAl (CsCl type)", "grain_boundary": "asymmetric 44.4° boundary (1 -11 5)/(-1 -1 1) (Σ21)", "series": ["Asymmetric high-angle grain boundaries in NiAl (CsCl type)", "The asymmetric 44.4° boundary (1 -11 5)/(-1 -1 1) (Σ21) in cubic conductors"], "method_of_the_energies": "Plane-wave PAW DFT in our DFT code, at 0 K, without vibrations or spin–orbit coupling. The periodic cell has 272 atoms, and two boundaries about 16 Å apart, which an inversion makes alike. r²SCAN relaxed its atoms (to 0.015 eV/Å, on a coarser mesh, and without the program's test for saddles) and its third vector. The energies are single points on a mesh of 20 k-points in the whole zone, in a single layer along the normal, with a Gaussian smearing of 0.15 eV extrapolated to none, and with the search for lower electronic states on. Those in PBEsol and RPBE are on r²SCAN's structures, scaled evenly to each method's own bulk volume. The plane waves fade out smoothly around 480 eV in r²SCAN, 450 eV in PBEsol and 450 eV in RPBE. The boundary's energy is the excess over the perfect crystal, on the same k-points in the plane, so that much of their error cancels.", "method_of_the_resistance": "Landauer transmission at zero bias between two semi-infinite perfect crystals, from plane-wave PAW DFT in our DFT code, in r²SCAN, PBEsol and LAK (the meta-GGA of Lebeda, Aschebrock and Kümmel), all on one structure. The junction's potential comes from a slab of 393 atoms, with about 15 Å or more of each crystal, k-points that span 38 Å or more, a Gaussian smearing of 0.1 eV and no search for lower electronic states. Each crystal's potential comes from a bulk run of its own. The plane waves fade out smoothly around 480 eV in r²SCAN, 360 eV in PBEsol and 570 eV in LAK. The conductance per area, G, is averaged over the electrons' energies at 300 K, with the atoms at rest, and is summed over 58 inequivalent k-points in r²SCAN, on a fixed mesh of 14×8. With G₁ and G₂ the perfect crystals' ballistic conductances, the specific resistance is 1/G − (1/G₁ + 1/G₂)/2, a formula that takes the arriving electrons' directions to be randomised. 1 fΩ m² is 10⁻¹⁵ Ω m². The junction is one boundary of the periodic cell, cut midway to the next on each side, and not relaxed again. The program's second, refined self-consistent run was left out.", "structure_found_by": "Learned potentials only proposed the structures. 4 independent searches, and one more from their best, made 18,128 trials on the learned NEP89 and PET-MAD-XS, many with annealing, that varied the grains' slide and the boundary's number of atoms, and exchanged unlike atoms, at the crystal's own composition. The learned PET-MAD ranked the best, and another learned potential annealed the lowest again. r²SCAN relaxed 15 candidates, and this is the lowest that ended soundly, as the relaxation's mesh ranked them. No larger repeat was tried, and the search kept the boundary to a layer about 10 Å thick.", "tests": "These tests began from our usual meshes, which have a single layer of k-points along the normal. We tested one randomly drawn high-angle boundary in each of nine conductors, in r²SCAN. Grains about 1.7 times as thick changed the energy by at most 3%. Outside MoSi2, they changed the resistance by 4% in Cu and by under 2% in the rest. In six, 18 Å of each crystal in place of 11, and a finer sum over k-points, each changed the resistance by under 1%. MoSi2's changed by 7% with a longer slab and by 2% with a finer sum. Searches twice as long, from other seeds, changed the energy by at most 1.9% for eight boundaries in elemental metals and eight in compounds, but two of their resistances by 5 and 9%. For one boundary each in CoAl, RhAl, IrAl, NiSi and NiSi2, 22 Å of each crystal in place of 15 changed the resistance by at most 0.4%, though a crystal's potential had strayed by up to 0.5 eV. On 15 ordered grain boundaries in 11 conductors, 25 Å of each crystal in the slab changed the resistance by at most 0.5%. As a second code, SIESTA with TBtrans repeated 21 of our smaller general boundaries and faults in PBEsol, on the same structures and by the same formula. Of those, 9 had guests, and all were drawn at random. Our DFT code's whole resistance differed from SIESTA's by a median 0.9%, and by at most 19%.", "lab_check": "We found no usable measurement of the resistance of a boundary or fault in such a compound. On elemental metals' clean boundaries this method missed its lab check, as in earlier studies, since real polycrystals resisted up to several times as much. These energies haven't been compared with measurements.", "geometry": {"chosen": "At random, from the boundaries with unlike planes on the two sides that fit a small periodic cell, are turned by over 15° and lie over 10° from a symmetric one, leaving out those near Σ3 to Σ11. It stands for a general boundary, but isn't a draw from a real film's.", "lower grain": {"plane": "(1 -11 5)", "along_x": "[-1 -1 -2]"}, "upper grain": {"plane": "(-1 -1 1)", "along_x": "[-1 -1 -2]"}, "disorientation_deg": 44.4, "that_smallest_equivalent_rotation's_axis_from_the_boundary's_normal_deg": 90, "sigma": 21, "largest_strain_of_either_grain_in_the_plane_percent": 0.0, "r²SCAN_lattice_constants_A": [2.864, 2.864, 2.864]}, "energy_J_m2": {"r²SCAN": 1.31, "PBEsol": 1.22, "RPBE": 1.08}, "resistance": {"r²SCAN": {"specific_resistance_fOhm_m2": 0.744, "conductance_per_fOhm_m2": 0.5892, "perfect_crystal's_ballistic_conductance_per_fOhm_m2": {"lower grain": 1.02, "upper grain": 1.08}, "percent_of_channels_reflected": {"lower grain": 42.1, "upper grain": 45.6}, "percent_that_must_reflect_for_want_of_a_channel_at_the_same_wavevector_of_this_cell": {"lower grain": 2.0, "upper grain": 8.0}, "change_in_the_resistance_on_every_other_k_point_percent": 1.1}, "PBEsol": {"specific_resistance_fOhm_m2": 0.713, "conductance_per_fOhm_m2": 0.601, "perfect_crystal's_ballistic_conductance_per_fOhm_m2": {"lower grain": 1.02, "upper grain": 1.09}, "percent_of_channels_reflected": {"lower grain": 41.1, "upper grain": 44.6}, "percent_that_must_reflect_for_want_of_a_channel_at_the_same_wavevector_of_this_cell": {"lower grain": 3.0, "upper grain": 8.0}, "change_in_the_resistance_on_every_other_k_point_percent": 1.2}, "LAK": {"specific_resistance_fOhm_m2": 0.785, "conductance_per_fOhm_m2": 0.5743, "perfect_crystal's_ballistic_conductance_per_fOhm_m2": {"lower grain": 1.01, "upper grain": 1.08}, "percent_of_channels_reflected": {"lower grain": 43.3, "upper grain": 46.9}, "percent_that_must_reflect_for_want_of_a_channel_at_the_same_wavevector_of_this_cell": {"lower grain": 2.0, "upper grain": 8.0}, "change_in_the_resistance_on_every_other_k_point_percent": 0.9}}, "its_range_across_methods_as_percent_of_their_mean": 9.6, "resistivity_that_one_such_boundary_across_a_line_every_10_nm_would_add_uOhm_cm": {"r²SCAN": 7.44, "PBEsol": 7.13, "LAK": 7.85}, "resistance_over_that_of_a_wall_that_scatters_every_electron_at_random": {"r²SCAN": 0.78, "PBEsol": 0.75, "LAK": 0.82}, "copper_by_the_same_methods": {"of": "the same boundary", "specific_resistance_fOhm_m2": {"r²SCAN": 0.205, "PBEsol": 0.205, "LAK": 0.212}, "this_one's_over_that": {"r²SCAN": 3.6, "PBEsol": 3.5, "LAK": 3.7}}, "another_form_of_this_boundary": {"about": "In r²SCAN, the next form, as the relaxation's mesh ranked them.", "energy_J_m2": 1.32, "specific_resistance_fOhm_m2": 0.718}, "the_boundary": {"about": "In r²SCAN, against the perfect crystal with as many atoms. An atom is disturbed if its dozen or so nearest neighbours lie, as a root mean square, over 0.25 Å from their places on either side, where one of the wrong element counts as missing.", "repeat's_area_A2": 99.4, "excess_volume_A3_per_A2": 0.32, "disturbed_atoms_per_nm2": 48.3, "thickness_of_their_layer_A": 6.7, "change_in_pairs_within_2.67_A_per_nm2": {"Al–Al": 6.0, "Al–Ni": -34.2, "Ni–Ni": 18.1}, "shortest_distances_A": {"Al–Al": {"here": 2.59, "in_the_bulk": 2.86}, "Al–Ni": {"here": 2.27, "in_the_bulk": 2.48}, "Ni–Ni": {"here": 2.37, "in_the_bulk": 2.86}}, "roomiest_hole's_distance_to_its_atoms_A": {"here": 2.06, "in_the_bulk": 1.6}}, "structure": {"repeat_in_the_plane_A": [[7.0148, 0.0, 0.0], [3.5074, 14.1749, 0.0]], "lower_crystal": {"fills_the_heights_below_A": -0.059, "vectors_A": [[-7.0148, 0.0, 0.0], [3.5074, -14.1749, 0.0], [-1.1691, 2.6036, 0.2362]], "atoms_A": [["Ni", 5.261, 7.087, 0.0], ["Al", 2.923, 7.666, -0.59]]}, "atoms_between_A": [["Ni", 5.261, 7.087, 0.0], ["Al", 2.915, 1.299, 0.14], ["Ni", 4.119, 9.669, 0.176], ["Al", 1.726, 3.918, 0.388], ["Ni", 9.968, 12.273, 0.427], ["Al", 7.576, 6.523, 0.615], ["Ni", 5.272, 0.736, 0.76], ["Al", 6.433, 9.104, 0.832], ["Ni", 4.063, 3.349, 0.983], ["Al", 5.297, 11.689, 1.02], ["Ni", 2.905, 5.948, 1.161], ["Al", 0.616, 0.125, 1.279], ["Ni", 8.784, 8.549, 1.395], ["Al", 6.397, 2.775, 1.58], ["Ni", 7.631, 11.132, 1.618], ["Al", 5.217, 5.389, 1.81], ["Ni", 6.484, 13.704, 1.886], ["Al", 4.094, 7.956, 2.001], ["Ni", 1.743, 2.167, 2.124], ["Al", 2.939, 10.548, 2.213], ["Ni", 7.535, 4.822, 2.398], ["Al", 8.813, 13.123, 2.457], ["Ni", 6.408, 7.384, 2.685], ["Al", 4.091, 1.579, 2.743], ["Ni", 5.258, 9.966, 2.846], ["Al", 2.867, 4.237, 2.95], ["Ni", 4.138, 12.53, 2.988], ["Al", 1.74, 6.814, 3.161], ["Ni", 6.479, 0.984, 3.274], ["Al", 7.609, 9.429, 3.4], ["Ni", 5.173, 3.705, 3.601], ["Al", 6.471, 11.964, 3.664], ["Ni", 4.02, 6.253, 3.851], ["Al", 1.815, 0.361, 3.862], ["Ni", 2.906, 8.828, 3.982], ["Al", 7.528, 3.113, 4.124], ["Ni", 8.795, 11.404, 4.306], ["Ni", 7.708, 13.893, 4.491], ["Al", 6.335, 5.697, 4.51], ["Al", 5.225, 8.286, 4.637], ["Ni", 2.815, 2.513, 4.659], ["Al", 4.125, 10.858, 4.812], ["Ni", 1.677, 5.113, 4.942], ["Al", 10.102, 13.388, 4.994], ["Ni", 7.714, 7.724, 5.106], ["Al", 5.293, 1.903, 5.204], ["Ni", 6.529, 10.273, 5.457], ["Al", 3.95, 4.398, 5.649], ["Ni", 0.616, 1.345, 5.719], ["Ni", 5.449, 12.719, 5.775], ["Al", 2.932, 7.17, 5.925], ["Al", 8.895, 9.763, 6.116], ["Al", 3.0, 0.779, 6.259], ["Ni", 6.285, 3.943, 6.311], ["Al", 7.706, 12.246, 6.651], ["Al", 1.638, 3.356, 6.776], ["Ni", 6.091, 8.13, 6.801], ["Ni", 5.498, 0.153, 6.808], ["Ni", 3.103, 11.85, 6.891], ["Al", 7.569, 5.915, 6.991], ["Al", 4.857, 10.187, 7.288], ["Ni", 4.454, 2.32, 7.368], ["Al", 4.951, 6.135, 7.403], ["Al", 4.389, 13.934, 7.516], ["Ni", 8.361, 8.024, 7.594], ["Ni", 7.168, 10.18, 8.067], ["Ni", 6.96, 1.999, 8.087], ["Ni", 3.81, 8.143, 8.125], ["Ni", 3.464, 4.333, 8.146], ["Ni", 7.036, 14.09, 8.331], ["Al", 5.838, 4.029, 8.815], ["Al", 9.493, 10.125, 8.824], ["Al", 2.445, 2.022, 8.918], ["Al", 5.893, 12.124, 8.935], ["Al", 2.41, 6.285, 8.943], ["Al", 6.064, 8.111, 9.067], ["Al", 5.857, 0.019, 9.088], ["Ni", 1.206, 4.118, 9.416], ["Ni", 8.247, 12.131, 9.679], ["Ni", 4.79, 10.127, 9.788], ["Ni", 4.749, 2.034, 9.836], ["Ni", 4.721, 6.077, 9.842], ["Ni", 1.291, 0.052, 9.85], ["Ni", 8.313, 8.21, 9.971], ["Al", 3.58, 12.177, 10.522], ["Al", 7.123, 6.079, 10.536], ["Al", 7.121, 2.101, 10.54], ["Al", 3.523, 4.08, 10.56], ["Al", 7.113, 10.178, 10.606], ["Al", 3.635, 8.148, 10.629], ["Al", 3.602, -0.006, 10.7], ["Ni", 5.917, 4.102, 11.325], ["Ni", 9.455, 10.199, 11.372], ["Ni", 2.436, 2.032, 11.42], ["Ni", 5.878, 12.148, 11.421], ["Ni", 2.429, 6.137, 11.435], ["Ni", 5.975, 0.033, 11.46], ["Ni", 5.963, 8.1, 11.467], ["Al", 1.238, 4.09, 12.156], ["Al", 8.262, 12.181, 12.225], ["Al", 4.773, 2.065, 12.254], ["Al", 4.769, 10.142, 12.269], ["Al", 4.768, 6.099, 12.277], ["Al", 1.267, 0.03, 12.293], ["Al", 8.307, 8.158, 12.324], ["Ni", 3.546, 4.076, 13.032], ["Ni", 7.115, 2.086, 13.039], ["Ni", 3.579, 12.17, 13.039], ["Ni", 7.127, 6.11, 13.047], ["Ni", 7.105, 10.176, 13.096], ["Ni", 3.645, 8.136, 13.131], ["Ni", 3.609, 0.024, 13.131], ["Al", 5.922, 4.094, 13.854], ["Al", 9.452, 10.169, 13.897], ["Al", 2.426, 2.062, 13.901], ["Al", 2.434, 6.111, 13.907], ["Al", 5.925, 12.182, 13.908], ["Al", 5.952, 0.043, 13.911], ["Al", 5.964, 8.131, 13.939], ["Ni", 1.237, 4.089, 14.685], ["Ni", 8.273, 12.198, 14.72], ["Ni", 4.767, 2.074, 14.727], ["Ni", 4.77, 6.106, 14.753], ["Ni", 4.772, 10.154, 14.755], ["Ni", 1.276, 0.042, 14.758], ["Ni", 8.308, 8.147, 14.771], ["Al", 3.582, 4.089, 15.526], ["Al", 7.108, 2.07, 15.534], ["Al", 3.596, 12.188, 15.541], ["Al", 7.111, 6.116, 15.543], ["Al", 7.111, 10.166, 15.567], ["Al", 3.606, 0.042, 15.577], ["Al", 3.619, 8.136, 15.593], ["Ni", 5.923, 4.094, 16.341], ["Ni", 9.447, 10.163, 16.378], ["Ni", 5.958, 0.045, 16.381], ["Ni", 2.432, 6.116, 16.384], ["Ni", 5.92, 12.187, 16.387], ["Ni", 2.432, 2.069, 16.391], ["Ni", 5.955, 8.138, 16.427]], "upper_crystal": {"fills_the_heights_above_A": 16.798, "vectors_A": [[0.0, 4.05, 0.0], [-3.5074, -2.025, 0.0], [1.1691, 2.025, 1.6534]], "atoms_A": [["Ni", 2.432, 6.116, 16.384], ["Al", 0.093, 6.116, 15.558]]}}, "run_times": ["r²SCAN relaxation of the bulk, in our DFT code (2 atoms): 6 s on 16 vCPUs (AMD EPYC).", "search for the boundary's low forms, on the learned potentials NEP89, PET-MAD-XS and PET-MAD, 5 runs: 6,234 to 6,271 s each on 32 vCPUs (AMD EPYC, Intel Xeon).", "anneals by molecular dynamics, and relaxations with a learned potential, and not DFT, 3 runs (262 to 280 atoms): 408 to 421 s each on one shared H100.", "r²SCAN relaxation of a form of the boundary, in our DFT code, 15 runs (262 to 280 atoms): 141 to 648 s each on 16 vCPUs (AMD EPYC, Intel Xeon, Intel Xeon 6975P-C, Intel Xeon Platinum 8488C).", "r²SCAN single points of the grains' perfect crystals, in our DFT code, 2 runs (2 atoms): 17 to 43 s each on 16 vCPUs (AMD EPYC, Intel Xeon).", "r²SCAN single point of the bicrystal, in our DFT code, 2 runs (272 atoms): 1,882 to 3,958 s each on 32 vCPUs (AMD EPYC, Intel Xeon).", "PBEsol relaxation of the bulk, in our DFT code (2 atoms): 6 s on 16 vCPUs (AMD EPYC).", "PBEsol single point of the bicrystal, in our DFT code (272 atoms): 1,148 s on 32 vCPUs (Intel Xeon).", "PBEsol single points of the grains' perfect crystals, in our DFT code (2 atoms): 26 s on 16 vCPUs (AMD EPYC).", "RPBE relaxation of the bulk, in our DFT code (2 atoms): 6 s on 16 vCPUs (AMD EPYC).", "RPBE single point of the bicrystal, in our DFT code (272 atoms): 2,280 s on 32 vCPUs (AMD EPYC 9755).", "RPBE single points of the grains' perfect crystals, in our DFT code (2 atoms): 25 s on 16 vCPUs (AMD EPYC).", "r²SCAN transmission in our DFT code, 2 runs (393 atoms): 224 s each on one H100.", "PBEsol transmission in our DFT code (393 atoms): 179 s on one H100.", "LAK transmission in our DFT code (393 atoms): 307 s on one H100."]}